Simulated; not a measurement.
{"formula": "MgCuP", "space_group": "Pnma", "property": "band gap under pressure", "method": {"name": "r²SCAN, from cells of slightly less and more volume with the shape and atoms relaxed, at 0 K", "program": "dft", "known_error": "In our tests of r²SCAN on nine mostly stiff crystals without moments, the gap's dE/d ln V was on average 1.0 eV from the measured one and its dE/dP 7 meV per GPa, though a soft crystal's error per GPa can be many times that."}, "caution": "Some of these results are doubtful; see the notes after them.", "structure": {"cell": {"a": 6.494, "b": 3.824, "c": 7.089}, "sites": [["Mg", "4c", 0.0311, 0.25, 0.1802], ["Cu", "4c", 0.1253, 0.25, 0.5615], ["P", "4c", 0.2537, 0.25, 0.8785]], "relaxed_in": "r²SCAN", "starting_structure": "a calculated one from the Materials Project"}, "values": {"gap_slope_with_pressure_meV_per_GPa": -4.4, "gap_slope_with_log_volume_eV": 0.44, "least_direct_gap_slope_with_log_volume_eV": -0.42, "hydrostatic_bulk_modulus_GPa": 101}, "ground_state": {"method": "r²SCAN", "program": "dft", "energy_above_hull_meV_per_atom": 0, "band_gap_eV": 0.21, "magnetic_order": "none"}, "notes_on_the_results": {"notes": ["With 1% less and more volume (steps of 0.01 in ln V), and the shape and atoms relaxed, the pressure changes by +1.04 and −0.99 GPa, which is a bulk modulus of 101 GPa. Each 1% of volume changes a by 0.35%, b by 0.33% and c by 0.31%.", "The r²SCAN gap changes by −5 meV when squeezed and by +4 meV when stretched, so dE/d ln V is 0.44 eV and dE/dP is −4.4 meV per GPa.", "The least direct gap changes by +4 meV when squeezed and by −4 meV when stretched, so its dE/d ln V is −0.42 eV and its dE/dP is 4.2 meV per GPa.", "A slope of under 1 eV in the volume is within the method's error, so even its sign is unsure.", "The remaining notes are on the crystal's structure and ground state.", "In r²SCAN, a gap as narrow as this crystal's is often half the real one, or less."]}, "run_times": {"this_property": ["r²SCAN relaxation in a fixed cell, 6 runs (12 atoms, 224 k-points): from 6 s (2 steps) to 15 s (5 steps) on 16 vCPUs (AMD EPYC), summing to 62 s.", "r²SCAN single point with band energies, 3 runs (12 atoms, 128 k-points): from 8 s to 10 s (both of those: bands at 140 k-points) on 16 vCPUs (AMD EPYC), summing to 28 s.", "Together these used 24 vCPU-minutes."]}}